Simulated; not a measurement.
{"formula": "MnNbVSe4", "space_group": "Cm", "property": "relaxed structure and formation energy", "method": {"name": "r²SCAN", "program": "dft", "known_error": "On magnetic metals in our tests, it missed measured formation enthalpies by 0.08 eV per atom and volumes by 2% on average. Its competing phases and elements may have used any of our builds. Put on one zero, their energies agreed within 0.13 meV per atom in nine of ten, but about one magnetic run in fifty ended in another state."}, "notes": ["A learned potential took the relaxation's first steps, and DFT finished it. No distortion of lower symmetry was looked for, except any that an order of spins or orbitals brings, so the crystal may be unstable against one.", "The hull is built from a list of measured and predicted phases of these elements, in the same method. Most of those were relaxed by a learned potential and then loosely by DFT, which in a few left the potential's cell as it was.", "In our tests the cohesive energies of 22 transition metals missed by 0.4 eV per atom on average, and a compound carries its elements' errors in proportion.", "A label such as Se1 counts that element's sites, in the structure's order.", "Our list of phases has no other structure of this formula, so none was compared.", "r²SCAN can give a metal moments that are too large, or that the real one lacks, and can choose the wrong order."], "caution": "Some of these results are doubtful; see the notes after them.", "structure": {"cell": {"a": 13.797, "b": 3.603, "c": 6.369, "beta": 115.56}, "sites": [["Mn", "2a", 0, 0, 0], ["Nb", "2a", 0.2528, 0, 0.2898], ["V", "2a", 0.7463, 0, 0.698], ["Se", "2a", 0.115, 0, 0.4513], ["Se", "2a", 0.3617, 0, 0.0097], ["Se", "2a", 0.6379, 0, 0.9614], ["Se", "2a", 0.8871, 0, 0.5385]], "relaxed_in": "r²SCAN", "before_relaxation": {"source": "a calculated one from the Open Quantum Materials Database", "space_group": "Cm", "cell": {"a": 13.619, "b": 3.494, "c": 6.319, "beta": 116.75}, "sites": [["Mn", "2a", 0, 0, 0], ["Nb", "2a", 0.253, 0, 0.3026], ["V", "2a", 0.745, 0, 0.6698], ["Se", "2a", 0.1063, 0, 0.4516], ["Se", "2a", 0.3563, 0, 0.003], ["Se", "2a", 0.6372, 0, 0.9546], ["Se", "2a", 0.896, 0, 0.5493]]}}, "values": {"formation_energy_eV_per_atom": -0.964, "energy_above_hull_meV_per_atom": 73, "cohesive_energy_eV_per_atom": 4.46, "band_gap_eV": 0.0, "states_at_fermi_level_per_eV_per_atom": 0.17, "unenhanced_sommerfeld_coefficient_mJ_per_K2_per_mol_of_atoms": 0.4, "density_g_per_cm3": 5.98, "volume_Å3_per_atom": 20.4, "magnetic_order": "antiferromagnetic", "kind_of_order_is_decided_in_this_method": true, "net_moment_μB_per_formula_unit": 0.0, "dimensions_of_bonding": 3, "is_polar": true, "nearest_neighbours_Å": {"Nb–Se": 2.52, "V–Se": 2.55, "Mn–Se": 2.62}, "neighbours": {"Mn": "6 Se at 2.62 to 2.71 Å, 1 Nb at 3.16 Å and 1 V at 3.18 Å [MnSe₆ octahedron, angles 83 to 95°]", "Nb": "6 Se at 2.52 to 2.78 Å, 1 Mn at 3.16 Å and 2 V at 3.20 Å [NbSe₆ octahedron, uneven bonds, angles 79 to 103°]", "V": "6 Se at 2.55 to 2.69 Å, 1 Mn at 3.18 Å and 2 Nb at 3.20 Å [VSe₆ octahedron, angles 81 to 102°]", "Se1": "1 Nb at 2.52 Å, 2 V at 2.56 Å and 1 Mn at 2.62 Å", "Se2": "2 V at 2.64 Å, 2 Mn at 2.64 Å and 1 Nb at 2.78 Å", "Se3": "1 V at 2.69 Å, 2 Nb at 2.70 Å and 2 Mn at 2.71 Å", "Se4": "1 V at 2.55 Å, 2 Nb at 2.58 Å and 1 Mn at 2.67 Å"}, "shortest_distances_of_other_pairs_Å": {"Mn–Mn": 3.6, "Nb–Nb": 3.6, "V–V": 3.6}, "lowest_mixture_of_other_formulas": [{"formula": "Nb4VSe8", "space_group": "P6_3/mmc", "share_of_atoms": 0.464, "formation_energy_eV_per_atom": -1.091, "structure_is_from": "the Materials Project"}, {"formula": "MnSe", "space_group": "F-43m", "share_of_atoms": 0.286, "formation_energy_eV_per_atom": -0.94, "structure_is_from": "the Materials Project"}, {"formula": "V3Se4", "space_group": "C2/m", "share_of_atoms": 0.25, "formation_energy_eV_per_atom": -1.047, "structure_is_from": "the Materials Project"}], "energy_above_that_mixture_meV_per_atom": 73}, "notes_on_the_results": {"notes": ["The states at the Fermi level are averaged over about 0.1 eV. Its bands overlap so little that this average may be what gives it most of them, so they and the Sommerfeld coefficient are only rough.", "Through its 6 Se, Mn shares faces with 1 Nb and 1 V, edges with 2 Mn, and corners with 6 Nb and 6 V. Through its 6 Se, Nb shares a face with 1 Mn, edges with 2 Nb and 4 V, and corners with 6 Mn. Through its 6 Se, V shares a face with 1 Mn, edges with 4 Nb and 2 V, and corners with 6 Mn.", "The formation energy is relative to antiferromagnetic δ-Mn (lower in r²SCAN than its usual form), bcc Nb, bcc V and trigonal Se.", "The MnSe in the mixture lies 40 meV per atom below its usual form, which is in space group Fm-3m (COD 1541251).", "In its magnetic order, a distortion strains the crystal by up to 0.3% and shifts atoms by up to 0.02 Å, which is averaged out in the structure that is given. Before that averaging, Mn has 6 Se at 2.62 to 2.73 Å.", "Any gap is under 0.05 eV, as the valence and conduction bands touch or nearly do.", "Its bands, in r²SCAN, touch or overlap only slightly, and that functional can close a real gap."]}, "run_times": {"relaxation_and_ground_state": ["The learned potential PET-OMat, first guess at the structure, which DFT may not use (7 atoms): 15 s on 4 vCPUs (AMD EPYC).", "r²SCAN single point (7 atoms, 64 k-points, spin-polarised): 21 s on 4 vCPUs (AMD EPYC).", "r²SCAN single point, 20 runs (spin-polarised): from 13 s (7 atoms, 392 k-points, light settings) to 1.8 min (14 atoms, 384 k-points) on 16 vCPUs, summing to 12 min.", "r²SCAN relaxation, 4 runs (spin-polarised): from 16 s (7 atoms, 288 k-points, 2 steps) to 2.0 min (14 atoms, 150 k-points, 6 steps) on 16 vCPUs (AMD EPYC), summing to 4.2 min.", "r²SCAN single point with band energies, 3 runs (14 atoms, 384 k-points, spin-polarised): from 89 s (bands at 59 k-points) to 2.7 min (bands at 423 k-points) on 16 vCPUs (AMD EPYC), summing to 5.7 min.", "Together these used 5.8 vCPU-hours."]}}